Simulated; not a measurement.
{"formula": "Y6CuAg5", "space_group": "Immm", "property": "Bader charges", "method": {"name": "r²SCAN, with Bader's analysis of the density", "program": "our DFT code", "known_error": "In our tests on over 100 crystals, our DFT code's and VASP's mean charges of an element differed by 0.01 e in the median, and by about 0.3 e at most, in perchlorates, where our DFT code's match a calculation with all the electrons."}, "notes": ["Sites are numbered by element in the order of the structure's list, and are given only where an element's atoms differ by 0.05 e or more.", "A Bader charge is not an oxidation state: in a salt it's usually smaller, and in an alloy it also counts how the atoms share the space.", "Our own script averages the atoms' charges, and gives any maximum of the density on a bond between two like atoms of a non-metal or metalloid to those atoms.", "Electrons between the atoms, as in an electride, count as an atom's unless the density has a maximum there."], "structure": {"cell": {"a": 5.095, "b": 7.197, "c": 15.271}, "sites": [["Y", "4g", 0, 0.2423, 0], ["Y", "8l", 0, 0.2539, 0.3365], ["Cu", "2b", 0, 0.5, 0.5], ["Ag", "2c", 0.5, 0.5, 0], ["Ag", "4i", 0, 0, 0.1701], ["Ag", "4j", 0.5, 0, 0.3328]], "relaxed_in": "r²SCAN", "starting_structure": "a calculated one from the Alexandria database"}, "values": {"mean_charges_e": {"Y": 1.58, "Cu": -1.55, "Ag": -1.58}, "charges_of_unlike_sites_e": {"Ag1": -1.6, "Ag2": -1.61, "Ag3": -1.54}, "mean_basin_volumes_Å3": {"Y": 17.2, "Cu": 26.8, "Ag": 30.0}}, "ground_state": {"method": "r²SCAN", "program": "our DFT code", "energy_above_hull_meV_per_atom": 8, "magnetic_order": "none"}, "run_times": {"this_property": ["Our DFT code, r²SCAN single point with Bader charges (12 atoms, 320 k-points): 13 s on 16 vCPUs (AMD EPYC)."]}}